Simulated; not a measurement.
{"material": "amorphous Sb₄₀Se₃₂Te₂₈", "nominal_atomic_percent": {"Sb": 40.0, "Se": 32.0, "Te": 28.0}, "how_its_cells_were_made": "A learned potential (a NEP) cooled 6 melts of about 100 atoms (starting temperature 1200 K) at 0.7 to 6.3 K/ps, under 0.3 GPa, and another, PET-MAD, annealed them. VASP, in r²SCAN+rVV10 without spin, then relaxed each glass's atoms and volume at 0 K. The melts were cooled under a load, which was chosen to bring six trial glasses near their measured densities. So fast a quench leaves more disorder than a real glass has, and the composition may really crystallise or unmix.", "cell": "Number 1 of 6. One cell's values scatter about the glass's.", "atoms_in_the_cell": {"Sb": 40, "Se": 32, "Te": 28}, "structure": {"method": "A learned potential's quench, last relaxed in r²SCAN+rVV10 by our DFT code.", "cubic_cell_side_angstrom": 14.874, "positions_angstrom": {"Sb": [[0.44, 3.06, 7.82], [9.6, 14.85, 5.09], [11.06, 6.53, 11.39], [9.48, 14.0, 9.16], [2.01, 3.92, 0.27], [6.15, 7.19, 11.93], [8.64, 14.68, 14.75], [10.87, 10.89, 4.52], [14.09, 11.35, 1.54], [10.05, 7.06, 3.14], [1.22, 13.8, 3.91], [8.56, 4.55, 3.6], [4.91, 0.12, 12.52], [3.84, 12.9, 8.83], [1.5, 12.92, 11.48], [5.94, 2.97, 7.46], [2.81, 8.93, 13.47], [2.82, 14.73, 0.81], [3.05, 6.77, 2.99], [11.7, 8.28, 14.64], [10.8, 8.72, 7.68], [2.63, 10.03, 4.68], [0.63, 5.98, 10.88], [7.49, 10.79, 9.68], [4.55, 10.67, 1.52], [4.96, 3.04, 2.94], [6.04, 10.89, 6.25], [9.21, 10.45, 1.56], [10.33, 4.45, 7.53], [12.27, 14.11, 11.84], [14.73, 6.49, 7.17], [6.87, 3.32, 14.45], [7.77, 3.78, 10.78], [6.39, 11.18, 13.07], [13.53, 3.77, 13.16], [2.84, 1.13, 6.61], [13.26, 13.73, 7.7], [13.48, 5.07, 2.85], [11.36, 2.19, 1.99], [13.5, 10.39, 11.84]], "Se": [[9.39, 6.1, 9.42], [6.2, 13.04, 7.81], [9.16, 2.23, 13.82], [14.04, 8.38, 13.44], [10.42, 0.78, 10.98], [0.64, 5.92, 1.4], [10.76, 3.36, 4.36], [9.05, 12.4, 5.8], [11.21, 0.42, 7.59], [5.58, 2.8, 12.21], [2.35, 0.99, 13.43], [0.56, 4.51, 5.63], [14.73, 12.31, 13.35], [2.51, 2.11, 2.44], [8.57, 7.96, 1.08], [1.33, 7.75, 4.75], [13.95, 2.6, 2.42], [5.24, 8.65, 14.36], [14.67, 11.61, 4.09], [13.46, 4.71, 8.69], [8.01, 2.05, 8.66], [2.15, 13.52, 6.88], [7.89, 5.61, 13.11], [11.6, 3.99, 11.42], [7.22, 9.11, 7.73], [5.11, 10.5, 10.73], [2.05, 6.21, 8.75], [4.34, 4.87, 0.83], [7.19, 11.93, 1.01], [0.35, 14.17, 1.47], [12.53, 10.15, 6.4], [9.06, 9.03, 4.72]], "Te": [[3.52, 10.1, 7.44], [7.79, 5.16, 6.26], [13.05, 1.14, 13.96], [3.99, 1.13, 9.2], [11.59, 12.97, 1.39], [5.37, 0.89, 5.23], [2.74, 6.11, 12.85], [10.71, 10.91, 13.94], [3.78, 12.24, 13.8], [12.68, 8.9, 2.38], [0.91, 10.46, 10.16], [11.59, 6.51, 6.02], [11.24, 11.91, 9.67], [14.09, 1.16, 6.11], [12.09, 14.52, 3.76], [0.81, 3.2, 11.34], [8.24, 0.8, 2.67], [4.24, 4.89, 4.88], [11.38, 4.99, 0.86], [8.46, 8.86, 11.6], [12.81, 8.07, 9.65], [5.11, 8.76, 3.86], [3.98, 12.88, 3.47], [1.89, 9.36, 1.28], [7.57, 13.62, 11.95], [5.91, 0.44, 0.34], [5.77, 5.33, 9.53], [14.47, 0.0, 10.07]]}}, "density": {"method": "The volume that VASP's r²SCAN+rVV10 gave after the learned potential's quench.", "known_error": "It was about 4% under the measured density in 32 chalcogenide glasses and films.", "g_per_cm3": 5.54}, "thermal_conductivity": {"method": "Calculated by the harmonic theory of Allen and Feldman, in r²SCAN+rVV10 without spin, by our plane-wave PAW DFT code. That relaxed the cell's atoms again at its volume, to 0.003 eV/Å, and found its force constants by perturbation theory, at 300 eV and Γ. They were interpolated to 4×4×4 wavevectors, with the long-ranged forces of the Born charges. A mode's diffusivity sums its couplings to the others by the heat flux, and we gave that sum's delta function a Gaussian's standard deviation of 0.29 meV, which is four spacings of the lower half of the modes. The modes have Bose–Einstein statistics, and the structure is frozen at every temperature. Anharmonicity, the long free paths of sound waves, any electrons' heat and a film's interfaces are left out.", "known_error": "It usually reads low, and it failed its check on changes. For about 35 chalcogenide glasses and films at room temperature, it gave a median of about 0.75 of the measured value, and 0.6 to 1.15 for eight in ten. Most bulk selenides read about 0.7, as did Ge₂Sb₂Te₅, the best-measured film, while one laboratory's films and two Te-rich glasses mostly read high. It followed the changes among bulk Ge–Ga–Se glasses, but among like tellurides it did worse than assuming none. Other temperatures are unchecked, and many such glasses soften or crystallise below 600 K.", "cautions": ["Some of these results are doubtful; see the notes after them."], "at_300_k_w_per_m_k": 0.168, "along_x_y_and_z_at_300_k_w_per_m_k": [0.133, 0.188, 0.182], "by_temperature_w_per_m_k": {"100 K": 0.154, "150 K": 0.162, "200 K": 0.165, "250 K": 0.167, "300 K": 0.168, "400 K": 0.168, "500 K": 0.169, "600 K": 0.169}, "notes_on_the_results": {"cautions": ["In this cell, some interpolated modes away from Γ are imaginary, and are left out."]}}, "dielectric_response": {"method": "Perturbation theory in r²SCAN+rVV10 by our DFT code, on one shifted k-point, with the ions' part from the harmonic modes at Γ. One soft mode can dominate that part in a cell.", "known_error": "These weren't checked against measurements, and defect levels in a quenched cell's gap can inflate them. In 99 chalcogenide cells the electronic constant was a median 6% above that of a method in VASP, and the static one 9%. In this cell, the program warned that the k-points may be too few for this response.", "electronic_dielectric_constant": 15.4, "static_dielectric_constant": 56.4, "mean_born_charges_e": {"Sb": 3.53, "Se": -2.44, "Te": -2.25}}, "notes_on_the_results": {"remarks": ["3 of the 6 melts showed Bragg peaks at first, and ended amorphous only when cooled again, faster."]}, "run_times": ["r²SCAN+rVV10 relaxation, perturbation theory with a field and Allen–Feldman sums in our DFT code (100 atoms): 3,268 s on 16 vCPUs (AMD EPYC)."]}